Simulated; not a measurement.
{"property": "hyperfine couplings of a paramagnetic defect, as ESR and ENDOR would see them", "host": "α-Al₂O₃", "formula": "Al2O3", "defect": "N on a site of O next to Zn on a site of Al", "symbol": "N_O–Zn_Al", "charge": 1, "spin_S": "1/2", "method": "Every coupling is calculated by DFT, and not measured, in the plane-wave PAW program VASP 6.6.1 (a patched build), with the tensors as in Szász, Hornos, Marsman and Gali (Phys. Rev. B 88, 075202). Each is under its method's name: the screened hybrid HSE06; DD-PBE0, an unscreened hybrid with a share of 1/ε∞ = 0.322 of exact exchange (with ε∞ from r²SCAN in our DFT code); the meta-GGA r²SCAN; or the GGA PBEsol. With less exact exchange a trapped carrier tends to spread further. The cell has 190 sites, on r²SCAN's lattice from our DFT code, with the Γ point alone, a cutoff of 400 eV and the PAW files Al_GW, N, O and Zn_GW. The starting structure and the spin came from an earlier search over sites, shapes and spins, in r²SCAN and HSE06 in our DFT code. HSE06 relaxed it at that spin, aiming at forces under 0.05 eV/Å. Each method was then made self-consistent at that one structure and spin, from HSE06's orbitals. The contact term includes VASP's perturbative term for the core's polarisation at N and O, which VASP finds with a GGA's potential in every method. It leaves out the frozen core's polarisation at Al and Zn. The calculation is scalar-relativistic, with no spin–orbit coupling, and so has no g shift and no orbital term. It has no vibrations either. Nuclear spins, moments and abundances are from EasySpin's table, after Stone (IAEA INDC(NDS)-0658 and 0650). For Zn the quadrupole moment is from Stone's later table (INDC(NDS)-0833).", "lab_check": "For nuclei other than transition-metal guests' own, the method passed its check against 73 measured couplings of 45 centres: HSE06's median error in a coupling's size was 7%, with 65 within 30%. DD-PBE0's was 7%, r²SCAN's 10% and PBEsol's 19%. HSE06's median error in 16 measured quadrupole couplings' sizes was 8%, and 58 of 71 centres had the point group of their source's model. Signs weren't checked, and many of the measured values were read from abstracts or from others' tables. Another 8 measured centres have no finished calculation.", "known_error": "In tests in HSE06 on a few centres, the largest coupling of the atom with the most spin changed by up to 7% in a cell twice as large (5 centres, in SiC, AlN, Si₃N₄ and HfO₂), by up to 3% with a higher cutoff and finer grids (9 centres), and by under 1% when relaxed further (10). In the first two of those tests, weaker couplings changed by up to 11% and 6%. All of those were at the Γ point. For five more centres in smaller cells of InGaZnO₄, In₂O₃ and ZnO, three of them at a mean-value point, the higher cutoff and finer grids changed none by over 4%. In narrower gaps the spin reaches further, and the errors are larger: for Se⁺ in Si, in PBEsol, 512 sites on a mesh changed the nearest Si's coupling by about 20%, and a weaker one by over a factor of two. Each PAW file was tested on a few small radicals or free ions, against all-electron X2C in PySCF in the same functional, with the coupling's operator by our own code. Each isotope below has VASP's error in a for the worst test with s-like spin, and for the worst with pure p or d spin, whose a comes from polarisation alone, where there was such a test. Those errors are percentages of the all-electron HSE06 value, and a positive one lies on the side away from zero. With p or d spin, much of r²SCAN's and PBEsol's difference from HSE06 in a is this error in the core's treatment, so b and the atoms' spins compare the functionals more fairly. The field gradients weren't tested in that way. Quadrupole couplings of B, Zn, Ga, Ge and In may be somewhat off. Searching 61 defects again, with three times the random moves, found a lower state at 7 of their 183 stable charges (4%).", "definitions": "Couplings are for H = S·A·I, with the state's whole spin S, and include the sign of the isotope's magnetic moment. The isotropic part a is the contact term. The axial part b is half of the dipolar principal value of largest size, so an axial tensor has a + 2b along its axis and a − b across it. At g = 2, 28.0 MHz splits a line by 1 mT. Vzz is the electric field gradient's principal value of largest size, and η is |Vxx − Vyy|/|Vzz|. In the methods other than HSE06, b and Vzz are from the principal values whose axes lie nearest to HSE06's. An atom's spin is the net spin, in electrons, of all the space that is nearer to it than to any other atom, so a vacancy's is shared among its neighbours. The parts by angular momentum are those within its PAW sphere, which misses much of a diffuse orbital and can take in some of a neighbour's. Places are in Å from the defect's middle. They and the axes are in the Cartesian frame of the primitive cell below. A small v is a vacancy.", "notes": ["In the search this charge was never the lowest, at any Fermi level in the gap, so it would be seen only out of equilibrium, as after light or irradiation.", "The quadrupole coupling of Al may be somewhat too small, through its PAW file."], "structure_in_HSE06": {"in_words": "One N lies 0.63 Å from a 4-fold site of O, with 1 O at 1.42 Å, 2 Al at 1.94 to 2.03 Å and 1 Zn at 2.22 Å. One Zn lies 0.35 Å from a 6-fold site of Al, with 5 O at 1.84 to 2.34 Å and 1 N at 2.22 Å. Those two atoms are 2.22 Å apart. Of the host's other atoms, these have drawn apart: O–Al from 1.97 to 2.94 Å.", "atoms_as_element_x_y_z_spin": ["N -0.92 0.30 -0.54 0.72", "Zn 0.92 -0.30 0.54 0.02", "O -0.46 1.10 0.54 0.11", "O 2.63 -0.20 1.21 0.01", "O -0.28 -1.60 1.26 0.00", "Al -1.67 1.44 -1.92 0.00", "O 1.53 -1.33 -1.07 0.02", "Al -1.68 -1.50 -0.01 0.00", "O 1.51 1.24 -1.12 0.02", "O -2.48 -0.25 1.27 0.02", "O -3.29 1.22 -1.00 0.04"]}, "spin_on_all_atoms_by_element": {"HSE06": {"Al": 0.02, "N": 0.72, "O": 0.25, "Zn": 0.02}, "DD-PBE0": {"Al": 0.01, "N": 0.74, "O": 0.23, "Zn": 0.02}, "r²SCAN": {"Al": 0.01, "N": 0.69, "O": 0.27, "Zn": 0.03}, "PBEsol": {"Al": 0.02, "N": 0.61, "O": 0.32, "Zn": 0.04}}, "isotopes": {"¹⁴N": {"I": "1", "γ/2π_MHz/T": 3.078, "Q_barn": 0.02044, "natural_abundance_percent": 99.632, "tests_on_radicals": {"with s-like spin": {"all_electron_a_in_HSE06_MHz": 127, "VASP's_error_percent": {"HSE06": 2, "r²SCAN": 13, "PBEsol": 5}}, "with pure p spin": {"all_electron_a_in_HSE06_MHz": 26.2, "VASP's_error_percent": {"HSE06": 6, "r²SCAN": 67, "PBEsol": 22}}, "VASP's_error_in_b_in_HSE06_percent": 3}}, "⁶⁷Zn": {"I": "5/2", "γ/2π_MHz/T": 2.669, "Q_barn": 0.122, "natural_abundance_percent": 4.1, "tests_on_radicals": {"with s-like spin": {"all_electron_a_in_HSE06_MHz": 577, "VASP's_error_percent": {"HSE06": -2, "r²SCAN": -1, "PBEsol": 0}}, "VASP's_error_in_b_in_HSE06_percent": 3}}, "¹⁷O": {"I": "5/2", "γ/2π_MHz/T": -5.774, "Q_barn": -0.0256, "natural_abundance_percent": 0.038, "tests_on_radicals": {"with s-like spin": {"all_electron_a_in_HSE06_MHz": -275, "VASP's_error_percent": {"HSE06": 3, "r²SCAN": 15, "PBEsol": 6}}, "with pure p spin": {"all_electron_a_in_HSE06_MHz": -58.8, "VASP's_error_percent": {"HSE06": 5, "r²SCAN": 69, "PBEsol": 19}}, "VASP's_error_in_b_in_HSE06_percent": 2}}, "²⁷Al": {"I": "5/2", "γ/2π_MHz/T": 11.103, "Q_barn": 0.1466, "natural_abundance_percent": 100.0, "tests_on_radicals": {"with s-like spin": {"all_electron_a_in_HSE06_MHz": 640, "VASP's_error_percent": {"HSE06": -1, "r²SCAN": -5, "PBEsol": 0}}, "with pure p spin": {"all_electron_a_in_HSE06_MHz": -118, "VASP's_error_percent": {"HSE06": 4, "r²SCAN": 11, "PBEsol": -4}}, "VASP's_error_in_b_in_HSE06_percent": 0}}}, "about_the_shells": "No symmetry was imposed on the runs. The approximate point group has those of the crystal's operations that keep the nearby atoms within 0.07 Å (0.2 Å in a flexible network, if its bonds match), and the main spins and their couplings within 15%, in HSE06 or on a mesh if one was run. Spins and tensors are averaged over it, since the supercell and its k-point often have less symmetry than the defect. Where they split like nuclei by more than that, the group found is too low. A shell is the nuclei of one element that lie about as far from the defect's middle and whose principal values match within about 5% of the largest, by symmetry or by chance. Its values are their mean, and its place, neighbours and axis are those of one of them. Only the defect's own atoms, those with the most spin and the most strongly coupled are given, and none that lies nearly as close to the defect's image in the next cell. The values are for one frozen structure, whose spin can be gathered on fewer atoms than ESR finds. A real centre that hops or tunnels between like distortions shows their average, and one on another of the host's sites may differ.", "approximate_point_group": "C1", "shells": [{"nucleus": "¹⁴N", "count": 1, "role": "the defect's own and the one with the most spin in HSE06", "place_Å": "-0.92 0.30 -0.54", "neighbours": "1 O at 1.42 Å, 2 Al at 1.94 to 2.03 Å and 1 Zn at 2.22 Å", "spin_on_each_atom": {"HSE06": 0.717, "DD-PBE0": 0.738, "r²SCAN": 0.689, "PBEsol": 0.615}, "spin_in_its_sphere_in_HSE06": {"s": 0.02, "p": 0.497}, "isotropic_a_MHz": {"HSE06": 29.7, "DD-PBE0": 32.7, "r²SCAN": 51.4, "PBEsol": 18.9}, "core's_part_of_a_in_HSE06_MHz": -38.4, "axial_b_MHz": {"HSE06": 38.7, "DD-PBE0": 39.6, "r²SCAN": 38.3, "PBEsol": 33.0}, "principal_values_in_HSE06_MHz": [107, -9.57, -8.39], "axis_of_b_in_HSE06": "0.95 -0.21 -0.22", "quadrupole_coupling_eQVzz/h_MHz": {"HSE06": -7.49, "DD-PBE0": -7.61, "r²SCAN": -7.46, "PBEsol": -6.86}, "η_in_HSE06": 0.56}, {"nucleus": "⁶⁷Zn", "count": 1, "role": "the defect's own", "place_Å": "0.92 -0.30 0.54", "from_the_nearest_atom_with_the_most_spin_Å": 2.22, "neighbours": "4 O at 1.84 to 2.01 Å and 1 N at 2.22 Å", "spin_on_each_atom": {"HSE06": 0.021, "DD-PBE0": 0.018, "r²SCAN": 0.029, "PBEsol": 0.041}, "spin_in_its_sphere_in_HSE06": {"s": -0.004, "p": -0.004, "d": 0.026}, "isotropic_a_MHz": {"HSE06": -16.4, "DD-PBE0": -17.0, "r²SCAN": -16.4, "PBEsol": -10.4}, "axial_b_MHz": {"HSE06": -2.99, "DD-PBE0": -2.64, "r²SCAN": -3.81, "PBEsol": -4.91}, "principal_values_in_HSE06_MHz": [-22.4, -14.9, -11.9], "axis_of_b_in_HSE06": "-0.54 -0.59 0.60", "quadrupole_coupling_eQVzz/h_MHz": {"HSE06": -22.7, "DD-PBE0": -22.9, "r²SCAN": -22.2, "PBEsol": -22.0}, "η_in_HSE06": 0.15}, {"nucleus": "¹⁷O", "count": 1, "place_Å": "-0.46 1.10 0.54", "from_the_nearest_atom_with_the_most_spin_Å": 1.42, "neighbours": "1 N at 1.42 Å, 1 Zn at 1.97 Å and 2 Al at 1.99 to 2.16 Å", "spin_on_each_atom": {"HSE06": 0.114, "DD-PBE0": 0.109, "r²SCAN": 0.115, "PBEsol": 0.126}, "spin_in_its_sphere_in_HSE06": {"s": 0.002, "p": 0.09}, "isotropic_a_MHz": {"HSE06": -14.3, "DD-PBE0": -15.9, "r²SCAN": -23.5, "PBEsol": -7.11}, "core's_part_of_a_in_HSE06_MHz": 16.6, "axial_b_MHz": {"HSE06": -23.3, "DD-PBE0": -22.9, "r²SCAN": -22.4, "PBEsol": -23.7}, "principal_values_in_HSE06_MHz": [-60.9, 10.8, 7.2], "axis_of_b_in_HSE06": "0.92 -0.39 -0.11", "quadrupole_coupling_eQVzz/h_MHz": {"HSE06": -12.5, "DD-PBE0": -12.7, "r²SCAN": -12.5, "PBEsol": -11.5}, "η_in_HSE06": 0.5}, {"nucleus": "¹⁷O", "count": 1, "place_Å": "-3.29 1.22 -1.00", "from_the_nearest_atom_with_the_most_spin_Å": 2.59, "neighbours": "4 Al at 1.85 to 2.01 Å", "spin_on_each_atom": {"HSE06": 0.043, "DD-PBE0": 0.04, "r²SCAN": 0.05, "PBEsol": 0.059}, "spin_in_its_sphere_in_HSE06": {"s": 0.002, "p": 0.037}, "isotropic_a_MHz": {"HSE06": -15.7, "DD-PBE0": -16.1, "r²SCAN": -18.0, "PBEsol": -13.6}, "core's_part_of_a_in_HSE06_MHz": 6.13, "axial_b_MHz": {"HSE06": -7.84, "DD-PBE0": -7.34, "r²SCAN": -8.9, "PBEsol": -9.91}, "principal_values_in_HSE06_MHz": [-31.4, -7.87, -7.79], "axis_of_b_in_HSE06": "0.92 -0.30 0.27", "quadrupole_coupling_eQVzz/h_MHz": {"HSE06": 2.17, "DD-PBE0": 2.22, "r²SCAN": 1.98, "PBEsol": 1.8}, "η_in_HSE06": 0.42}, {"nucleus": "²⁷Al", "count": 1, "place_Å": "-1.68 -1.50 -0.01", "from_the_nearest_atom_with_the_most_spin_Å": 2.03, "neighbours": "5 O at 1.86 to 1.96 Å and 1 N at 2.03 Å", "spin_on_each_atom": {"HSE06": -0.004, "DD-PBE0": -0.004, "r²SCAN": -0.005, "PBEsol": -0.003}, "spin_in_its_sphere_in_HSE06": {"s": -0.002, "p": -0.003}, "isotropic_a_MHz": {"HSE06": -20.1, "DD-PBE0": -20.7, "r²SCAN": -21.2, "PBEsol": -18.0}, "axial_b_MHz": {"HSE06": 0.77, "DD-PBE0": 0.8, "r²SCAN": 0.56, "PBEsol": 0.6}, "principal_values_in_HSE06_MHz": [-21.1, -20.7, -18.6], "axis_of_b_in_HSE06": "0.11 0.98 -0.17", "quadrupole_coupling_eQVzz/h_MHz": {"HSE06": 3.51, "DD-PBE0": 3.57, "r²SCAN": 3.28, "PBEsol": 3.25}, "η_in_HSE06": 0.55}, {"nucleus": "²⁷Al", "count": 1, "place_Å": "-1.77 1.25 2.03", "from_the_nearest_atom_with_the_most_spin_Å": 2.87, "neighbours": "6 O at 1.83 to 1.99 Å", "spin_on_each_atom": {"HSE06": 0.007, "DD-PBE0": 0.007, "r²SCAN": 0.007, "PBEsol": 0.007}, "spin_in_its_sphere_in_HSE06": {"s": 0.002, "p": 0.003, "d": 0.002}, "isotropic_a_MHz": {"HSE06": 14.2, "DD-PBE0": 14.0, "r²SCAN": 14.6, "PBEsol": 15.0}, "axial_b_MHz": {"HSE06": 2.1, "DD-PBE0": 2.08, "r²SCAN": 2.04, "PBEsol": 2.04}, "principal_values_in_HSE06_MHz": [18.4, 12.3, 11.8], "axis_of_b_in_HSE06": "-0.58 0.12 0.80", "quadrupole_coupling_eQVzz/h_MHz": {"HSE06": 5.19, "DD-PBE0": 5.25, "r²SCAN": 4.88, "PBEsol": 4.91}, "η_in_HSE06": 0.63}, {"nucleus": "¹⁷O", "count": 1, "place_Å": "1.53 -1.33 -1.07", "from_the_nearest_atom_with_the_most_spin_Å": 2.99, "neighbours": "3 Al at 1.83 to 1.94 Å and 1 Zn at 2.01 Å", "spin_on_each_atom": {"HSE06": 0.025, "DD-PBE0": 0.023, "r²SCAN": 0.029, "PBEsol": 0.036}, "spin_in_its_sphere_in_HSE06": {"s": 0.001, "p": 0.022}, "isotropic_a_MHz": {"HSE06": -8.57, "DD-PBE0": -8.57, "r²SCAN": -10.2, "PBEsol": -9.07}, "core's_part_of_a_in_HSE06_MHz": 3.58, "axial_b_MHz": {"HSE06": -4.69, "DD-PBE0": -4.39, "r²SCAN": -5.36, "PBEsol": -6.21}, "principal_values_in_HSE06_MHz": [-17.9, -3.92, -3.84], "axis_of_b_in_HSE06": "0.73 -0.49 -0.48", "quadrupole_coupling_eQVzz/h_MHz": {"HSE06": 1.97, "DD-PBE0": 1.98, "r²SCAN": 1.86, "PBEsol": 1.85}, "η_in_HSE06": 0.62}, {"nucleus": "²⁷Al", "count": 1, "place_Å": "-1.67 1.44 -1.92", "from_the_nearest_atom_with_the_most_spin_Å": 1.94, "neighbours": "5 O at 1.85 to 1.96 Å and 1 N at 1.94 Å", "spin_on_each_atom": {"HSE06": 0.001, "DD-PBE0": 0.0, "r²SCAN": 0.0, "PBEsol": 0.003}, "spin_in_its_sphere_in_HSE06": {"s": -0.002, "p": -0.002, "d": 0.002}, "isotropic_a_MHz": {"HSE06": -15.6, "DD-PBE0": -16.9, "r²SCAN": -16.0, "PBEsol": -10.1}, "axial_b_MHz": {"HSE06": 1.96, "DD-PBE0": 1.92, "r²SCAN": 1.77, "PBEsol": 2.03}, "principal_values_in_HSE06_MHz": [-17.9, -17.3, -11.7], "axis_of_b_in_HSE06": "0.25 -0.55 0.80", "quadrupole_coupling_eQVzz/h_MHz": {"HSE06": -4.7, "DD-PBE0": -4.66, "r²SCAN": -4.69, "PBEsol": -4.97}, "η_in_HSE06": 0.85}], "agreement_between_methods": {"about": "Each is against HSE06. The overlap is 1 − Σ|s − s′|/Σ(|s| + |s′|) over all atoms, and is 1 where their spins are the same. The counts and the mean are over the shells above that have a principal value of 5 MHz or more in HSE06, and the mean is of the changes' sizes, in the principal value whose axis lies nearest to that of HSE06's largest.", "DD-PBE0": {"overlap_of_the_atoms'_spins": 0.98, "shells_with_the_same_sign_of_a": "8 of 8", "same_strongest_shell": true, "mean_change_in_the_largest_principal_value_percent": 3}, "r²SCAN": {"overlap_of_the_atoms'_spins": 0.97, "shells_with_the_same_sign_of_a": "8 of 8", "same_strongest_shell": true, "mean_change_in_the_largest_principal_value_percent": 9}, "PBEsol": {"overlap_of_the_atoms'_spins": 0.9, "shells_with_the_same_sign_of_a": "8 of 8", "same_strongest_shell": true, "mean_change_in_the_largest_principal_value_percent": 14}}, "host_crystal": {"space_group": "R-3c", "primitive_cell_Å": ["-4.7596 0.0000 0.0000", "2.3798 -4.1219 0.0000", "-2.3798 1.3740 4.3321"], "supercell_matrix": [[-2, -3, -1], [0, 2, -1], [3, 0, -1]], "nearest_image_Å": 12.7}, "run_times": ["a rough start in PBEsol or PBEsol+U, an HSE06 relaxation, and the couplings in HSE06 and then in the three other methods, in VASP (190 atoms): 5,924 s on 16 vCPUs (AMD EPYC)."]}